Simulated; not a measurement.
{"formula": "CaWO4", "space_group": "I4_1/a", "property": "point defect", "of": {"defect": "F on O's site"}, "method": {"name": "r²SCAN supercell at one k-point, searched from several starting structures in PBEsol, corrected for its size, and set against HSE06's band edges", "program": "VASP 6.6.1, with our DFT code for the band edges and the permittivity, our DFT code for the search for higher spins, and pydefect 0.10.1 for the correction", "known_error": "Twenty donors' levels were 0.15 eV from measured ones on average, but the seven deeper than 0.1 eV were 0.4 off and the worst 1.4; formation energies were 0.5 eV off for Schottky and Frenkel pairs, nearly all in halides, and a like calculation of neutral oxygen vacancies was 0.8 eV off."}, "notes": ["Charges from +1 to −1 were calculated, in a supercell of 60 atoms whose images lie 10.0 Å apart. There, at one mean-value k-point, away from Γ, VASP relaxed nine defect structures with PBEsol, and then, with r²SCAN, the best at each charge that the defect held. A relaxation stops, often at its first step in the second functional, once it is predicted to gain under 4 meV more in the first or 8 meV in the second, and that gain is counted. One that runs out of steps may have up to 50 meV left. The size correction (after Kumagai and Oba) uses a static permittivity of 9.3 to 10.9 by axis. Of two sites it is on the one that is lowest at a charge of +1, by 0.00 eV in PBEsol. Its other charges were started only there, and on another site its levels may differ.", "The remaining notes are on the crystal's structure and ground state.", "In a wide-gap oxide of Ti, V, Nb, Ta, Mo or W, the gap in r²SCAN is typically 0 to 15% below the measured edge of absorption, by our tests."], "caution": "Some of these results are doubtful; see the notes after them.", "values": {"host_band_gap_eV": 5.68, "stable_charges": [1, 0], "further_charges_may_be_stable": true, "transition_levels": [{"charges": "+1/0", "above_valence_band_eV": 4.13, "below_conduction_band_eV": 1.55}], "formation_energy_with_fermi_level_at_valence_band_top_eV": {"+1": -2.43, "0": 1.7}, "formation_energy_with_fermi_level_in_mid_gap_eV": 0.41, "growth_for_these_energies": {"favours_the_defect": "most", "chemical_potentials_from_elements_at_0_K_eV": {"F": -4.02, "O": -3.12}, "in_equilibrium_with": ["solid CaF₂ from the Materials Project", "solid WO₂ from the Materials Project"]}, "unpaired_electrons": {"+1": 0, "0": 1}, "capture_of_a_carrier": {"charge_before": 0, "captures": "hole", "zero_phonon_line_eV": 4.13, "relaxation_energy_eV": 0.96, "mean_phonon_energy_meV": 79, "huang_rhys_factor": 12.1, "classical_barrier_to_nonradiative_capture_eV": 2.62, "emission_peak_if_radiative_eV": 3.17, "emission_width_at_300_K_eV": 0.68}}, "structure": {"origin_choice": 2, "cell": {"a": 5.243, "c": 11.341}, "sites": [["Ca", "4a", 0, 0.25, 0.125], ["W", "4b", 0, 0.25, 0.625], ["O", "16f", 0.1535, 0.0087, 0.711]], "relaxed_in": "r²SCAN", "starting_structure": "a calculated one from the Materials Project"}, "ground_state": {"method": "r²SCAN", "program": "our DFT code", "energy_above_hull_meV_per_atom": 0, "magnetic_order": "none"}, "notes_on_the_results": {"notes": ["Aligned by the mean electrostatic potential, HSE06's valence-band top lies 0.70 eV below r²SCAN's, and its conduction-band bottom 0.45 eV above r²SCAN's, whose gap is 4.53 eV with the supercell's settings. These values leave out spin–orbit coupling, which narrows the ground state's gap by 0.04 eV. Unless it is said below, a deep level stays put while those edges move, so its depth changes by that edge's shift.", "At a charge of +1, it has 1 W at 1.95 Å and 2 Ca at 2.42 to 2.48 Å, where O had 1 W at 1.79 Å and 2 Ca at 2.44 to 2.47 Å. At a charge of 0, with one unpaired electron and 78% of the atoms' spin on one W, it has 1 W at 2.01 Å and 2 Ca at 2.32 to 2.48 Å, where O had 1 W at 1.79 Å and 2 Ca at 2.44 to 2.47 Å, and lies 0.3 Å off the site. At a charge of −1, with two unpaired electrons and 75% of the atoms' spin on two W, it has 1 W at 2.01 Å and 2 Ca at 2.29 to 2.46 Å, where O had 1 W at 1.79 Å and 2 Ca at 2.44 to 2.47 Å, and lies 0.3 Å off the site.", "Where a closed shell's last filled and first empty orbitals lay close in energy and were at least partly localised, our DFT code relaxed it in r²SCAN both without spin and as a triplet. For the charge of −1, where they lay 0.51 eV apart, the triplet was then relaxed in VASP too, and there it lies 0.20 eV lower than the closed shell, and so takes its place. No state with opposed spins and no net moment was sought.", "At a charge of 0 the defect can capture a hole from the valence-band top, which frees 4.13 eV. The atoms then move, by 2.0 amu^½ Å in mass-weighted distance, and give 0.96 eV to phonons, so the emission peaks at 3.17 eV. Of that relaxation, 0.33 eV is the correction for the cell's size, mostly for the ions' polarisation beyond it. The motion and its forces are only those within the cell. By the forces that set off that motion, the phonons' mean energy is 79 meV, and so the Huang–Rhys factor is 12. That makes the band 0.65 eV wide at half its height in the cold, and 0.68 eV at 300 K. The two states' parabolas cross 2.6 eV up, which is the classical barrier to capture without light. Any error in HSE06's gap passes into these energies. Stiff modes rule the phonons' mean energy, so the Huang–Rhys factor is a lower bound. The hole is taken from its band's edge, though by this method it first traps itself in this crystal, by 0.46 eV, which would lower the zero-phonon line by as much. In our tests in GaN, this method's emission peaks were 0.15 to 0.9 eV too low.", "At a charge of −1, but for the move of the conduction-band bottom to HSE06's, electrons are bound hardly more deeply than in the perfect crystal, if at all, and may lie on the host. So that charge isn't counted. Whether a charge more negative than 0 is stable isn't known, since that turns on an energy that this method can't give.", "These numbers aren't settled, and are only for information. With the Fermi level at the valence-band top, the formation energy came out at 7.01 eV at a charge of −1. Counted from the valence-band top, the runs put the level (0/−1) at 5.31 eV.", "F₂ and O₂ are taken as no richer than at 1000 K and 1 bar, and all else is at 0 K. With the Fermi level less than 2.43 eV above the valence-band top its energy is below zero, so it would form until it had pushed the Fermi level back.", "Each charge's spin was chosen in PBEsol, unless a triplet was run as above, and at a k-point that splits degenerate levels, so a higher one may be the true one. Only the nearest neighbours are listed, so longer bonds may be left out. In such a compound of W, HSE06's gap may be too wide as well as too narrow, and the levels' depths err with it. The edges' error also passes into the formation energies of charged states, and of those with a shallow or localised carrier.", "The remaining notes are on the crystal's structure and ground state.", "The crystal's relaxation began in space group C2/c with 12 atoms in the primitive cell, and ended within 0.03 Å of the higher symmetry of space group I4_1/a.", "An estimate puts this formula's other structure higher. It rests on a stored DFT result in our DFT code's r²SCAN+rVV10, shifted by a fit to the scale of our DFT code's r²SCAN. Only the shift depends on a structure that a learned potential relaxed."]}, "run_times": {"this_property": ["Our DFT code, r²SCAN single point, 2 runs (12 atoms): 8 s (60 k-points) and 14 s (245 k-points) on 4 vCPUs (AMD EPYC).", "Our DFT code, HSE06 single point with band energies (12 atoms, 32 k-points, bands at 2 k-points): 32 s on 16 vCPUs (AMD EPYC).", "Our DFT code, r²SCAN single point with band energies (12 atoms, 128 k-points, bands at 4 k-points): 10 s on 4 vCPUs (AMD EPYC).", "Our DFT code, r²SCAN DFPT Γ-point phonons, permittivity and Born charges with their ground state (12 atoms, 60 k-points, 60-point k-mesh for the density and further k-points of its own for the field's response): 18 s on 16 vCPUs (AMD EPYC).", "pydefect, finite-size charge corrections, 12 runs: 1 to 3 s each on 4 vCPUs, summing to 27 s.", "Our DFT code, r²SCAN relaxation of a supercell's atoms, to compare its spins, 2 runs (60 atoms, 1 k-point): 85 s (4 steps) and 4.5 min (spin-polarised, 7 steps) on 4 vCPUs (Intel Xeon).", "Its runs, timed or not, include those on the perfect crystal, and any on an element, but not those behind its hull of competing phases."]}}